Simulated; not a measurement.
{"formula": "Ag3P11", "space_group": "Cm", "property": "surface energy and band edges", "of": {"face": "(0 0 1)", "terminations": ["half a plane of Ag, with Ag at 1.17 Å and AgP2 at 1.40 Å beneath it as cut", "half a plane of Ag, with P at 0.43 Å beneath it as cut"]}, "method": {"name": "r²SCAN on a slab", "program": "dft"}, "notes": ["The cut leaves half of one plane on each side, and a face that ends in a whole plane can have very different values.", "The cut breaks 8.1 Ag–P (2.48 to 2.54 Å) bonds per nm², for the two new faces together.", "The slab's two sides differ, so its energy and stress are their means, and any pair of numbers is in the order of the terminations.", "The slab is bare and stoichiometric. A learned potential (PET-OMat) chose its cut."], "caution": "Some of these results are doubtful; see the notes after them.", "structure": {"cell": {"a": 13.049, "b": 7.587, "c": 6.637, "beta": 118.92}, "sites": [["Ag", "2a", 0, 0, 0], ["Ag", "2a", 0.2921, 0, 0.0269], ["Ag", "2a", 0.589, 0, 0.7982], ["P", "2a", 0.0832, 0, 0.7245], ["P", "2a", 0.4917, 0, 0.0485], ["P", "2a", 0.8104, 0, 0.0399], ["P", "4b", 0.0209, 0.2443, 0.5272], ["P", "4b", 0.0802, 0.2713, 0.2622], ["P", "4b", 0.2627, 0.3507, 0.498], ["P", "4b", 0.3333, 0.2775, 0.2676]], "relaxed_in": "r²SCAN", "starting_structure": "a measured one from the Crystallography Open Database", "slab": {"atoms": 84, "thickness_A": 17.4, "surface_cell": {"a": 7.55, "b": 13.12, "gamma": 90.3}}}, "values": {"mean_surface_energy_J_per_m2": null, "ionisation_energy_eV": null, "electron_affinity_eV": null}, "ground_state": {"method": "r²SCAN", "program": "dft", "energy_above_hull_meV_per_atom": 0, "magnetic_order": "none"}, "notes_on_the_results": {"notes": ["As cut, the slab has an electric field inside, from a polar cut or from charge that passes between its sides, and it wasn't relaxed. Another termination of this face needn't have one. Such a field tilts a slab's levels, and makes its energy depend on its thickness. So its figures are unreliable, and none is given as a value.", "The remaining notes are on the crystal's structure and ground state.", "At its size, the gap in r²SCAN is typically 20 to 40% too narrow, by our tests, and can be under half the real one."], "on_the_method": {"known_error": "None applies, since it gives no value."}}, "run_times": {"this_property": ["The learned potential PET-OMat, first guess at the structure, which DFT may not use (14 atoms): 11 s on 4 vCPUs (AMD EPYC).", "The learned potential PET-OMat, screening and relaxations of candidate slabs, 4 runs (at most 128 atoms): from 66 s (1 face) to 8.0 min (13 faces) on 16 vCPUs, summing to 12 min.", "r²SCAN single point, 33 runs: from 13 s (28 atoms, 12 k-points, cell with vacuum) to 10 min (140 atoms, 32 k-points, cell with vacuum) on 16 vCPUs, summing to 79 min.", "r²SCAN single point, 6 runs: from 19 s (14 atoms, 96 k-points) to 37 s (28 atoms, 9 k-points, cell with vacuum) on 4 vCPUs (AMD EPYC), summing to 3.0 min.", "r²SCAN relaxation in a fixed cell, 11 runs (cell with vacuum): from 26 s (28 atoms, 9 k-points, 7 steps) to 12 min (140 atoms, 15 k-points, 7 steps) on 16 vCPUs (AMD EPYC), summing to 25 min.", "HSE06 single point with band energies (14 atoms, 48 k-points, bands at 2 k-points): 40 s on 16 vCPUs (AMD EPYC).", "r²SCAN single point with band energies, 2 runs (14 atoms, bands at 1 k-point): 8 s (48 k-points) and 16 s (75 k-points) on 4 vCPUs (AMD EPYC).", "r²SCAN single point with band energies (42 atoms, 16 k-points, bands at 13 k-points, cell with vacuum): 39 s on 16 vCPUs (AMD EPYC).", "HSE06 single point (84 atoms, 6 k-points, cell with vacuum): 85 min on 32 vCPUs (AMD EPYC).", "HSE06 single point, 3 runs (28 atoms, cell with vacuum): from 4.7 min (9 k-points) to 13 min (12 k-points) on 16 vCPUs (AMD EPYC), summing to 24 min.", "Together these used 83 vCPU-hours.", "These runs were for 8 cuts of its faces together."]}}